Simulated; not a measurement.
{"formula": "Ag2Cr2O7", "space_group": "P-1", "property": "quasiparticle band gap", "method": {"name": "G₀W₀ from r²SCAN with the DFT code's correction for the incomplete basis, without phonons or spin–orbit coupling, but for the values that name the coupling", "program": "The DFT code, with the basis correction from", "known_error": "In our tests on 28 compounds of Ti, V or Cr, G₀W₀ from r²SCAN with the basis correction and the self-energy's diagonal alone missed 9 measured band gaps by 0.3 eV on average (by 6% in the median) and by 0.9 at worst, and was too wide in 7 and too narrow in 2. It lay from 0.27 eV below to 2.61 eV above the 19 measured optical gaps, which excitons can lower, and differed from them by 32% in the median. Spin–orbit coupling was included in 24 of those tests."}, "notes": ["For the gap with spin–orbit coupling, each band edge is moved as the coupling moves it in r²SCAN.", "Excitons absorb light below this gap: by some tens of meV in a covalent semiconductor, by up to several tenths of an eV in an oxide, and by 1 to 4 eV where molecular ions or separate groups, such as NO₂⁻ or VO₄³⁻, hold them.", "Coordinates of k are in the reciprocal axes of the conventional cell."], "caution": "Some of these results are doubtful; see the notes after them.", "structure": {"cell": {"a": 6.529, "b": 6.843, "c": 7.091, "alpha": 91.83, "beta": 112.16, "gamma": 94.39}, "sites": [["Ag", "2i", 0.2327, 0.1306, 0.4544], ["Ag", "2i", 0.2549, 0.6505, 0.181], ["Cr", "2i", 0.2555, 0.1594, 0.9809], ["Cr", "2i", 0.3, 0.6559, 0.6852], ["O", "2i", 0.0463, 0.6394, 0.6637], ["O", "2i", 0.1278, 0.3508, -0.0031], ["O", "2i", 0.1666, 0.0674, 0.7485], ["O", "2i", 0.231, 0.0016, 0.1398], ["O", "2i", 0.343, 0.7955, 0.5174], ["O", "2i", 0.3882, 0.4424, 0.6659], ["O", "2i", 0.4609, 0.7566, 0.9358]], "relaxed_in": "r²SCAN", "starting_structure": "a measured one from the Crystallography Open Database"}, "values": {"band_gap_eV": 2.54, "gap_type": "indirect, but nearly direct", "valence_top_at": "near k = (−0.02, 0.1, 0.34)", "conduction_bottom_at": "Γ", "least_direct_gap_eV": 2.6, "least_direct_gap_at": "near k = (−0.02, 0.1, 0.21)", "numerical_error_eV": 0.25, "quasiparticle_weight_at_valence_top": 0.69, "quasiparticle_weight_at_conduction_bottom": 0.68, "gap_between_the_same_states_in_r²SCAN_eV": 1.47, "gap_between_the_same_states_with_bare_exchange_eV": 11.9, "band_gap_with_spin_orbit_eV": 2.52, "least_direct_gap_with_spin_orbit_eV": 2.57}, "ground_state": {"method": "r²SCAN", "program": "dft", "energy_above_hull_meV_per_atom": 0, "band_gap_eV": 1.46, "magnetic_order": "none"}, "notes_on_the_results": {"notes": ["Other k-points, in another valley or along a flat band, lie so near an edge in energy that whether the gap is direct is too close to tell. Taken at face value, the conduction band is 0.02 eV higher at a point near k = (0.25, 0.17, −0.1) than at Γ.", "In r²SCAN the conduction-band bottom is at a point near k = (0.11, 0.22, 0.07), where G₀W₀'s band is too near its own bottom to tell which is lower.", "On 27 k-points, with the screening and the empty bands cut off at 100 eV, G₀W₀'s gap is an unconverged 2.72 eV between the final edge states. Extrapolating the mesh, from 8 and 27 points, changes that by −0.01 eV. The DFT code's own correction for the incomplete basis, taken from two further runs on that finer mesh, one without it and one with it and with the program's own choice of bands and screening cutoff, changes it by −0.17 eV. An edge lies between the mesh's points, where the correction is interpolated. The numerical error is about ±0.25 eV, mostly from the basis. The basis's share of that error isn't measured for this crystal, but is taken as 40% of the correction, and at least 0.25 eV.", "The compact d levels of Ag and Cr converge very slowly with the basis in GW, so where they form a band edge, the gap rests on the DFT code's correction for that basis, and may be off by a few tenths of an eV. Its accuracy isn't established for Cr, where the error may be larger.", "As is usual, this G₀W₀ takes only the self-energy's diagonal, and linearises the quasiparticle equation. The weights Z are from the runs without the basis correction.", "The DFT code gives the quasiparticle levels and their correction for the basis, and our own scripts extrapolate them in k-points and interpolate them onto a denser mesh of k-points."]}, "run_times": {"this_property": ["G₀W₀@r²SCAN quasiparticle energies with their ground state (22 atoms, 8 k-points, 771 bands, 100 eV screening cutoff): 44 s on 4 vCPUs (AMD EPYC).", "G₀W₀@r²SCAN quasiparticle energies with their ground state (22 atoms, 3×3×3 k-mesh, 771 bands, 100 eV screening cutoff): 29 s on 60 vCPUs (Intel Xeon).", "r²SCAN single point with band energies (22 atoms, 36 k-points, bands at 14 k-points): 6 s on 16 vCPUs (AMD EPYC).", "r²SCAN single point with band energies (22 atoms, 36 k-points, bands at 5 k-points): 17 s on 4 vCPUs (AMD EPYC).", "G₀W₀@r²SCAN quasiparticle energies without the basis correction, with their ground state (22 atoms, 3×3×3 k-mesh, 771 bands, 100 eV screening cutoff): 5.7 min on 4 vCPUs (Intel Xeon).", "G₀W₀@r²SCAN quasiparticle energies with the basis correction, with their ground state (22 atoms, 3×3×3 k-mesh, 515 bands, 100 eV screening cutoff): 8.0 min on 4 vCPUs (Intel Xeon).", "r²SCAN+SOC single point with band energies (22 atoms, 36 k-points, with a search for the band edges over many further k-points): 29 s on 16 vCPUs (AMD EPYC).", "Together these used 97 vCPU-minutes."]}}